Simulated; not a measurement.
{"formula": "HfNi4P2", "space_group": "P4_2/mnm", "property": "dilute substitutional solute", "of": {"solute": "Al"}, "method": {"name": "r²SCAN supercell, relaxed in a fixed cell and corrected for its strain", "program": "dft", "known_error": "In pure non-magnetic metals, plain r²SCAN missed 22 measured heats of solution by 0.13 eV on average and up to 0.5, 32 changes of volume by 0.6 Å³ and up to 3.8, with transition metals' the worst, and 18 bindings with a vacancy by 0.07 eV and up to 0.2, and all three heats at saturation were 0.3 to 0.7 eV too high; no compound was checked."}, "notes": ["One atom of Al took the place of one of Ni or P or Hf in a supercell of 56 atoms that repeats every 9.7 Å, and the atoms were relaxed in the fixed cell. Each of three unlike sites was calculated.", "The values leave out spin–orbit coupling."], "structure": {"cell": {"a": 6.874, "c": 3.53}, "sites": [["Hf", "2a", 0, 0, 0], ["Ni", "8i", 0.1672, 0.5833, 0], ["P", "4f", 0.2805, 0.2805, 0]], "relaxed_in": "r²SCAN", "starting_structure": "a calculated one from the Materials Project"}, "values": {"replaces": "Ni", "heat_of_solution_from_its_element_eV": -0.34, "chemical_potential_of_the_replaced_atom_for_that_heat_from_its_element_eV": -0.34, "heat_of_solution_at_saturation_eV": 0.71, "change_of_volume_Å3_per_solute_atom": 4.2}, "ground_state": {"method": "r²SCAN", "program": "dft", "energy_above_hull_meV_per_atom": 0, "magnetic_order": "none"}, "notes_on_the_results": {"notes": ["Its heat of solution on Ni is −0.34 eV, counted from fcc Al (space group Fm-3m), so dissolving it gives off heat. That is for the growth of the host that favours the solute most, with a chemical potential, counted from the element at 0 K, of −0.34 eV for Ni, in equilibrium with solid Hf₂Ni₁₂P₇ (structure by analogy) and solid Hf₂Ni₃P₃ from the Materials Project. The heat would be −0.32 eV on P and 0.80 eV on Hf, in the growth that favours each. So those differences needn't be site preferences. The Al prefers the site of Ni to that of P by 0.83 eV where the host is grown poorest in Ni, the site of P to that of Ni by 0.33 eV where it is poorest in P, and the site of Ni to that of P by 0.48 eV where it is poorest in Hf. At saturation the heat on Ni is 0.71 eV, with chemical potentials, counted from the elements at 0 K, of −1.04 eV for Al and −0.34 eV for Ni, in equilibrium with solid Hf₂Ni₁₂P₇ (structure by analogy), solid Ni₅AlP (structure by analogy) and solid Hf₂Ni₃P₃ from the Materials Project. That heat depends on how stable solid Hf₂Ni₁₂P₇ and solid Ni₅AlP really are, for which only a predicted structure was used. The higher the heat at saturation, the less dissolves.", "With the Al on Ni, relaxing moves the nearest atoms: 3 P by 0.12 Å outwards on average; 6 Ni by between 0.18 Å inwards and 0.04 Å outwards. The Al ends 0.20 Å off the site, and as nearest neighbours has 3 P at 2.38 to 2.44 Å and 6 Ni at 2.40 to 2.44 Å. By the cell's stress and the host's bulk modulus, each atom of Al would swell the crystal by 4.2 Å³, or 35% of a mean atom's volume. For the fixed cell's strain, 0.01 eV has been taken off its energy there. This state has no moments, and no run started with one on the solute.", "On P the Al would change the volume by +4.0 Å³, and has 6 Ni at 2.32 Å. On Hf it would change the volume by −0.7 Å³, and has 6 P at 2.76 to 2.83 Å and 12 Ni at 2.87 to 3.11 Å.", "No site between the atoms was calculated. Each cell was relaxed again after the Al had been pushed 0.3 Å off its place, so that no symmetry could hold it. That gained no more than 0.02 eV. A lower form may still have been missed. Zero-point motion and the entropy of vibrations are left out."]}, "run_times": {"this_property": ["Choice of a supercell: 2 s on 16 vCPUs (AMD EPYC).", "r²SCAN single point, 8 runs: from 13 s (14 atoms, 800 k-points) to 4.2 min (56 atoms, 200 k-points) on 16 vCPUs (AMD EPYC), summing to 12 min.", "r²SCAN single point (14 atoms, 800 k-points): 31 s on 4 vCPUs (AMD EPYC).", "r²SCAN relaxation in a fixed cell, 9 runs (56 atoms, 3×3×3 k-mesh): from 25 s (4 steps) to 2.0 min (6 steps) on 16 vCPUs (AMD EPYC), summing to 9.4 min.", "Together these used 5.6 vCPU-hours.", "Its runs, timed or not, include those on the perfect crystal, but not any shared ones behind its elements' energies and its competing phases."]}}